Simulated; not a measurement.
{"material": "amorphous SiO₂/largely crystalline HfO₂ with an oxide layer of 50% Po and 50% Ta", "family": "dipole layers between amorphous silica and largely crystalline hafnia", "design": {"dopant": "Po", "codopant": "Ta", "share": 50}, "added_cations_1e14_per_cm2": {"Po": 3.63, "Ta": 3.63}, "method": "Learned potentials made this structure. NEP89 quenched the two films, and PET-MAD relaxed them, and then, with every mass set to 25 u, melted the middle of the stack at 5000 K, held it at 3200 K for 4.5 ps, cooled it to 1400 K in 9 ps and then to 100 K, and relaxed it. r²SCAN at 500 eV (PAW, Γ point, dipole correction) then relaxed it for up to 12 steps, towards 0.12 eV/Å. Atoms tagged 0 stayed where the potentials put them, and those tagged 2 moved as one body. The undoped stacks' and crystalline oxides' values were calculated beforehand in the DFT code, with the same PAW files. A threshold shift is the vacuum step of a blank, which is the same stack with a layer of HfO₂, less this stack's.", "check_against_measurements": "This method missed its check: for six elements, differences between mean shifts were 0.32 V off, where 0.25 was allowed and predicting no change gives 0.44. That supports a large change's direction, and not its size. The other quantities are unchecked. No measured shift was compared for Po.", "limits": "There is no silicon channel, gate metal or fixed charge, and the layer was put at the interface by hand. The potentials have no explicit long-range electrostatics. PET-MAD's energies favour large dipoles more than r²SCAN's do, so it probably exaggerates differences between layers. The slab's free faces can set its gap. The melt's height is fixed by an assumed volume for each oxide, which the added thickness mostly repeats.", "note": "This is one small glass. Its step scatters from glass to glass by 0.6 to 1.2 V, depending on the layer, so only the mean of many is a prediction. A state's shares are as the DFT code divides it among the atoms, and another division would give other shares.", "zero_of_the_shifts": "The blank only adds HfO₂ to HfO₂, which should shift nothing, yet its vacuum step lies 0.26 ± 0.05 V from that of the stack with no layer, for an unknown cause. So the zero of these shifts is unsure by about that much, and those from the blank were mostly more negative than the measured ones.", "threshold_shift_of_all_cells_V": {"mean": -0.796, "standard_error": 0.076, "cells": 125, "mean_from_the_stack_with_no_layer": -0.512}, "r2SCAN": {"vacuum_step_hafnia_less_silica_eV": -2.27, "slab_gap_eV": 0.982, "highest_filled_state_shares": {"Si": 0.06, "O": 0.93, "Hf": 0.0, "Po": 0.0, "Ta": 0.0}, "lowest_empty_state_shares": {"Si": 0.04, "O": 0.45, "Hf": 0.0, "Po": 0.5, "Ta": 0.0}, "threshold_shift_V": 0.357, "largest_force_left_eV_per_angstrom": 0.493, "dopants": {"Po": {"effective_coordination_number": 3.47, "oxygen_bond_angstrom": 2.049, "share_of_its_oxygens_on_Si": 0.53, "share_of_its_oxygens_on_Hf": 0.4}, "Ta": {"effective_coordination_number": 4.75, "oxygen_bond_angstrom": 1.917, "share_of_its_oxygens_on_Si": 0.16, "share_of_its_oxygens_on_Hf": 0.74}}, "Si_O_Si_bridges": 39, "oxygens_on_one_Si": 18, "O_O_bonds": 0}, "structure_from_the_learned_potentials": {"cell_angstrom": [10.5, 10.5, 30.0], "elements": "Si Si O O O O Si Si O Si Si Si O O Si O O O O O Si Si Si O Si Si O O Si Si O Si O O O O O Si Si O O O O O O O O O O O Si O Si O O O Si O O O Si O O O O O O O O Si Si O O O O O O O O Hf Hf O Hf Hf O O Hf O O Hf Hf O O O Hf O O O O O O O Hf O O Hf Hf Hf Hf O O Hf Hf O O O Hf Hf O O O O O O Hf O O Hf Hf O O O O Hf O O Hf O O O Hf O Hf O Po O O O O O O O O Po Po Ta O Ta O O O O O O Ta O O O Ta Po", "tags": "01010001011101111101010101100000111011110001101110110101101000011001101012222211222222211221121212121111111222211221222111212212121221111122111111111111111111111111111111", "positions_angstrom": [[0.085, 1.847, 6.402], [0.818, 7.449, 8.461], [5.733, 1.923, 9.064], [1.154, 2.474, 11.642], [9.48, 2.924, 5.771], [9.494, 8.159, 6.342], [8.336, 3.964, 6.398], [0.945, 5.591, 15.214], [6.788, 7.422, 6.112], [3.091, 0.409, 13.223], [6.911, 2.082, 10.137], [5.502, 9.052, 13.577], [6.843, 3.628, 5.823], [3.126, 6.914, 11.878], [4.626, 7.152, 11.307], [2.588, 1.279, 14.47], [5.466, 5.735, 11.3], [9.589, 9.666, 13.282], [8.656, 5.58, 6.293], [0.594, 7.843, 11.987], [0.212, 9.227, 6.693], [0.31, 3.872, 11.401], [4.4, 2.756, 8.67], [9.536, 2.49, 15.508], [8.275, 7.118, 6.774], [8.769, 7.176, 9.88], [10.34, 6.915, 9.643], [4.267, 8.167, 5.331], [3.259, 9.254, 6.081], [3.869, 7.798, 8.449], [1.657, 8.867, 5.97], [5.261, 3.991, 6.084], [9.885, 4.015, 12.704], [8.059, 5.941, 10.668], [1.392, 6.196, 13.79], [4.216, 2.88, 5.459], [5.734, 8.134, 14.88], [6.675, 1.23, 12.972], [6.779, 8.342, 16.133], [3.531, 3.157, 9.963], [1.594, 2.156, 5.853], [10.28, 0.24, 6.206], [2.362, 7.375, 8.877], [4.677, 7.857, 9.855], [5.471, 8.119, 12.285], [8.092, 7.309, 8.394], [8.354, 1.651, 9.574], [3.607, 1.3, 11.919], [6.877, 3.612, 10.724], [3.715, 9.208, 7.651], [6.985, 5.075, 11.466], [8.705, 8.396, 10.978], [5.203, 6.975, 6.01], [3.179, 3.823, 13.551], [8.313, 3.641, 7.978], [8.092, 1.819, 13.504], [9.962, 9.035, 11.837], [0.012, 2.103, 8.004], [0.671, 6.569, 7.166], [4.516, 6.73, 7.45], [3.172, 1.799, 6.13], [5.078, 5.465, 5.384], [3.427, 1.845, 7.741], [1.247, 5.201, 11.359], [10.006, 3.664, 10.014], [3.462, 0.288, 5.574], [4.916, 3.97, 7.696], [4.094, 9.797, 13.761], [6.573, 1.106, 11.368], [9.313, 2.744, 8.872], [1.556, 6.559, 12.212], [0.502, 9.185, 8.312], [2.756, 4.292, 18.841], [4.243, 4.23, 22.857], [1.766, 2.475, 24.614], [4.575, 5.98, 24.668], [9.825, 2.472, 24.669], [1.766, 5.977, 24.615], [4.845, 5.803, 17.272], [8.681, 3.768, 14.214], [3.132, 9.476, 23.141], [7.015, 9.478, 24.613], [5.72, 7.726, 24.243], [0.469, 4.222, 24.244], [4.243, 0.728, 22.857], [1.715, 7.727, 22.656], [0.468, 7.723, 24.243], [2.916, 9.39, 20.962], [5.978, 9.204, 17.285], [0.471, 0.723, 24.244], [8.383, 9.476, 23.141], [5.635, 6.167, 20.463], [2.941, 5.995, 21.013], [9.495, 0.724, 22.856], [3.711, 2.374, 18.874], [6.965, 7.723, 22.656], [0.306, 9.431, 20.702], [1.766, 9.475, 24.614], [3.345, 7.576, 19.085], [7.017, 5.978, 24.616], [5.546, 9.023, 20.026], [0.222, 1.138, 18.804], [9.468, 4.289, 20.027], [7.092, 0.871, 15.884], [5.455, 2.122, 13.521], [1.806, 7.818, 20.51], [1.817, 4.273, 20.621], [3.132, 5.979, 23.142], [5.718, 0.726, 24.244], [4.574, 9.476, 24.668], [7.013, 2.475, 24.613], [8.693, 5.645, 17.199], [9.371, 8.686, 19.229], [9.826, 5.974, 24.666], [1.715, 4.226, 22.658], [10.023, 3.918, 17.967], [8.382, 2.473, 23.142], [8.382, 5.974, 23.141], [4.572, 2.479, 24.669], [5.212, 0.965, 18.446], [0.358, 2.89, 20.604], [10.148, 0.297, 16.352], [9.493, 4.222, 22.857], [8.338, 10.046, 18.364], [3.132, 2.478, 23.141], [6.965, 0.725, 22.657], [2.789, 0.553, 19.173], [5.717, 4.227, 24.245], [8.841, 0.205, 14.833], [6.963, 4.227, 22.658], [7.807, 4.775, 18.842], [1.715, 0.728, 22.656], [9.494, 7.725, 22.854], [4.019, 9.504, 18.737], [0.964, 8.53, 18.676], [8.149, 2.977, 20.9], [6.699, 4.35, 20.568], [0.416, 5.723, 20.266], [4.244, 7.728, 22.855], [9.825, 9.473, 24.668], [1.267, 0.729, 20.499], [2.918, 2.456, 20.86], [4.172, 5.733, 19.089], [7.42, 4.361, 15.848], [1.623, 0.765, 10.634], [9.694, 7.294, 17.557], [8.078, 2.044, 18.028], [7.102, 6.771, 16.456], [6.679, 10.174, 13.485], [1.564, 4.13, 15.537], [7.734, 7.46, 19.055], [2.755, 2.224, 17.111], [10.374, 10.281, 10.826], [5.647, 5.322, 15.489], [4.345, 3.268, 12.034], [6.908, 0.53, 17.649], [5.144, 3.733, 19.487], [2.97, 2.912, 15.384], [3.05, 9.209, 16.977], [8.207, 5.802, 21.089], [1.635, 6.546, 16.341], [1.889, 10.203, 12.391], [4.687, 3.51, 15.872], [9.812, 5.37, 15.35], [9.831, 2.021, 17.41], [7.224, 4.8, 13.045], [8.246, 9.044, 20.976], [8.134, 9.002, 15.627], [6.79, 7.808, 20.595], [1.153, 8.543, 16.653]]}, "structure_after_r2SCAN": {"cell_angstrom": [10.5, 10.5, 30.0], "elements": "Si Si O O O O Si Si O Si Si Si O O Si O O O O O Si Si Si O Si Si O O Si Si O Si O O O O O Si Si O O O O O O O O O O O Si O Si O O O Si O O O Si O O O O O O O O Si Si O O O O O O O O Hf Hf O Hf Hf O O Hf O O Hf Hf O O O Hf O O O O O O O Hf O O Hf Hf Hf Hf O O Hf Hf O O O Hf Hf O O O O O O Hf O O Hf Hf O O O O Hf O O Hf O O O Hf O Hf O Po O O O O O O O O Po Po Ta O Ta O O O O O O Ta O O O Ta Po", "tags": "01010001011101111101010101100000111011110001101110110101101000011001101012222211222222211221121212121111111222211221222111212212121221111122111111111111111111111111111111", "positions_angstrom": [[0.085, 1.847, 6.402], [0.822, 7.34, 8.419], [5.733, 1.923, 9.064], [1.138, 2.211, 11.362], [9.48, 2.924, 5.771], [9.494, 8.159, 6.342], [8.336, 3.964, 6.398], [0.979, 5.294, 15.177], [6.788, 7.422, 6.112], [3.146, 0.219, 12.949], [6.949, 1.976, 10.099], [5.55, 8.878, 13.476], [6.843, 3.628, 5.823], [3.157, 6.731, 11.885], [4.643, 6.974, 11.268], [2.595, 1.072, 14.198], [5.472, 5.545, 11.257], [9.701, 9.52, 13.273], [8.656, 5.58, 6.293], [0.616, 7.656, 12.024], [0.212, 9.227, 6.693], [0.364, 3.668, 11.365], [4.4, 2.756, 8.67], [9.535, 2.219, 15.456], [8.275, 7.118, 6.774], [8.769, 7.095, 9.865], [10.349, 6.903, 9.663], [4.267, 8.167, 5.331], [3.259, 9.254, 6.081], [3.869, 7.798, 8.449], [1.657, 8.867, 5.97], [5.261, 3.991, 6.084], [10.024, 3.737, 12.736], [8.052, 5.838, 10.615], [1.391, 5.97, 13.772], [4.216, 2.88, 5.459], [5.775, 7.98, 14.796], [6.709, 1.053, 12.915], [6.86, 8.154, 16.01], [3.572, 3.225, 9.959], [1.594, 2.156, 5.853], [10.28, 0.24, 6.206], [2.362, 7.375, 8.877], [4.674, 7.77, 9.863], [5.557, 7.879, 12.239], [8.092, 7.309, 8.394], [8.384, 1.577, 9.503], [3.686, 1.154, 11.709], [6.947, 3.475, 10.742], [3.715, 9.208, 7.651], [7.022, 4.951, 11.434], [8.681, 8.238, 11.046], [5.203, 6.975, 6.01], [3.198, 3.639, 13.397], [8.313, 3.641, 7.978], [8.128, 1.647, 13.435], [9.983, 8.843, 11.837], [0.012, 2.103, 8.004], [0.629, 6.475, 7.172], [4.516, 6.73, 7.45], [3.172, 1.799, 6.13], [5.078, 5.465, 5.384], [3.427, 1.845, 7.741], [1.286, 5.009, 11.338], [9.939, 3.642, 10.048], [3.462, 0.288, 5.574], [4.916, 3.97, 7.696], [4.134, 9.621, 13.559], [6.62, 0.967, 11.304], [9.313, 2.744, 8.872], [1.582, 6.362, 12.198], [0.502, 9.185, 8.312], [2.816, 3.929, 18.702], [4.282, 3.856, 22.736], [1.805, 2.1, 24.494], [4.614, 5.605, 24.547], [9.864, 2.098, 24.548], [1.806, 5.603, 24.494], [5.003, 5.574, 17.202], [8.73, 3.561, 14.177], [3.171, 9.102, 23.02], [7.054, 9.104, 24.492], [5.759, 7.351, 24.122], [0.508, 3.848, 24.123], [4.282, 0.353, 22.737], [1.754, 7.353, 22.535], [0.507, 7.349, 24.122], [2.91, 9.068, 20.882], [6.051, 8.961, 17.197], [0.51, 0.348, 24.123], [8.422, 9.101, 23.02], [5.691, 5.777, 20.33], [3.008, 5.618, 20.886], [9.534, 0.35, 22.736], [3.768, 2.004, 18.716], [7.004, 7.349, 22.535], [0.363, 9.019, 20.598], [1.805, 9.1, 24.494], [3.418, 7.24, 18.978], [7.056, 5.604, 24.495], [5.645, 8.538, 19.861], [0.423, 0.815, 18.718], [9.524, 3.956, 19.949], [7.15, 0.699, 15.832], [5.488, 1.925, 13.471], [1.873, 7.442, 20.38], [1.878, 3.901, 20.491], [3.171, 5.605, 23.021], [5.757, 0.351, 24.123], [4.613, 9.101, 24.547], [7.052, 2.1, 24.492], [8.676, 5.457, 17.178], [9.476, 8.351, 19.093], [9.865, 5.599, 24.545], [1.754, 3.852, 22.537], [10.14, 3.636, 17.904], [8.421, 2.098, 23.022], [8.422, 5.6, 23.02], [4.611, 2.105, 24.549], [5.357, 0.696, 18.365], [0.392, 2.602, 20.501], [10.326, 0.065, 16.243], [9.532, 3.847, 22.737], [8.437, 9.707, 18.26], [3.172, 2.104, 23.02], [7.004, 0.351, 22.536], [2.968, 0.128, 18.988], [5.756, 3.853, 24.124], [8.942, 0.076, 14.786], [7.002, 3.853, 22.538], [7.855, 4.396, 18.742], [1.754, 0.354, 22.536], [9.533, 7.35, 22.733], [4.206, 9.105, 18.482], [1.082, 8.265, 18.532], [8.194, 2.615, 20.79], [6.733, 3.953, 20.443], [0.482, 5.413, 20.155], [4.283, 7.353, 22.734], [9.864, 9.099, 24.547], [1.464, 0.241, 20.377], [2.954, 2.058, 20.704], [4.223, 5.378, 18.972], [7.428, 4.16, 15.792], [1.501, 0.478, 10.379], [9.813, 7.062, 17.383], [8.288, 1.72, 17.993], [7.201, 6.59, 16.294], [6.728, 9.992, 13.4], [1.578, 3.804, 15.412], [7.889, 7.014, 18.891], [2.864, 1.877, 16.911], [10.303, 10.108, 10.802], [5.71, 5.108, 15.384], [4.404, 3.073, 11.938], [7.047, 0.292, 17.584], [5.184, 3.371, 19.348], [3.025, 2.645, 15.205], [3.195, 8.78, 16.78], [8.223, 5.463, 20.974], [1.705, 6.214, 16.31], [2.007, 9.96, 12.074], [4.693, 3.36, 15.716], [9.846, 5.096, 15.338], [10.032, 1.755, 17.351], [7.297, 4.666, 13.016], [8.307, 8.656, 20.834], [8.203, 8.862, 15.556], [6.923, 7.364, 20.456], [1.257, 8.211, 16.515]]}, "run_times": ["melt and quench of 2 cells with the learned potential PET-MAD, 64 runs (170 atoms): 2,126 to 9,686 s each on 4 vCPUs (AMD EPYC, Intel Xeon).", "r²SCAN relaxation, 126 runs (170 atoms): 477 to 2,727 s each on 16 vCPUs (AMD EPYC, Intel Xeon).", "HSE06 single point, 4 runs (170 atoms): 732 to 1,342 s each on 16 vCPUs (AMD EPYC, Intel Xeon)."]}